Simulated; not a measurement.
{"formula": "Rb4K2BiAs", "space_group": "P-6m2", "property": "effective masses", "method": {"name": "r²SCAN+rVV10 without spin–orbit coupling or phonons, as the bare bands' conductivity masses, averaged over each edge's carriers at 300 K", "program": "The DFT code and BoltzTraP2 26.3.1"}, "notes": ["A carrier's mass is the harmonic mean over directions.", "The distance to the next band is the least at one k-point, among the states within 0.1 eV of the edge.", "The remaining notes are on the crystal's structure and ground state.", "Without spin–orbit coupling, the gap in r²SCAN+rVV10 of a compound of Pb, Bi or Po can be far wider than the real one, as it is in PbTe and Bi₂Te₃.", "With spin–orbit coupling a gap in r²SCAN+rVV10 is usually too narrow, so it needn't be nearer the real one than the gap without."], "caution": "Some of these results are doubtful; see the notes after them.", "values": {"electron_mass_mₑ": 0.14, "electron_masses_by_direction_mₑ": {"in the ab plane": 0.15, "along c": 0.11}, "electron_density_of_states_mass_mₑ": 0.13, "effective_density_of_conduction_states_at_300_K_per_cm3": 1.2e+18, "conduction_bottom_at": "Γ", "distance_to_the_next_conduction_band_eV": 2.17, "hole_mass_mₑ": 3.1, "hole_masses_by_direction_mₑ": {"in the ab plane": 2.9, "along c": 3.7}, "hole_density_of_states_mass_mₑ": 7.6, "effective_density_of_valence_states_at_300_K_per_cm3": 5.3e+20, "valence_top_at": "M", "distance_to_the_next_valence_band_eV": 0.0}, "structure": {"cell": {"a": 6.041, "c": 11.082}, "sites": [["Rb", "2g", 0, 0, 0.3403], ["Rb", "2h", "1/3", "2/3", 0.1752], ["K", "1e", "2/3", "1/3", 0], ["K", "1f", "2/3", "1/3", 0.5], ["Bi", "1a", 0, 0, 0], ["As", "1d", "1/3", "2/3", 0.5]], "relaxed_in": "r²SCAN+rVV10", "starting_structure": "a calculated one from the Open Quantum Materials Database"}, "ground_state": {"method": "r²SCAN+rVV10", "program": "dft", "energy_above_hull_meV_per_atom": 12, "magnetic_order": "none"}, "notes_on_the_results": {"notes": ["Spin–orbit coupling, which is left out, takes much of HSE06's gap, so the real masses may be far from these, and even several times lighter.", "Spin–orbit coupling may invert these bands, which would make these masses false.", "With spin–orbit coupling the valence top is at Γ, so the holes' masses may differ from these.", "The remaining notes are on the crystal's structure and ground state.", "Spin–orbit coupling takes the ground state's density of states at the Fermi level from 0.00 to 0.19 per eV per atom."], "on_the_method": {"known_error": "We have no test on bands as narrow as its holes', whose masses depend strongly on the functional, and whose real carriers often hop as small polarons."}}, "run_times": {"this_property": ["r²SCAN+rVV10 single point with band energies, 2 runs (8 atoms, 75 k-points): 20 s (bands at 25 k-points) and 24 s (bands at 24 k-points) on 4 vCPUs (Intel Xeon).", "r²SCAN+rVV10 single point with band energies, 4 runs (8 atoms, 75 k-points): from 15 s (bands at 133 k-points) to 22 s (bands at 320 k-points) on 16 vCPUs (Intel Xeon), summing to 75 s.", "BoltzTraP2, band interpolation and Boltzmann transport (8 atoms, 6 bands, 256 irreducible k-points): 12 s on 4 vCPUs (AMD EPYC).", "Together these used 24 vCPU-minutes."]}}